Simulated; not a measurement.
{"formula": "MnSi", "space_group": "P2_13", "property": "relaxed structure and ground state", "method": {"name": "vdW-DF2", "program": "VASP 6.6.1", "in_general": "The crystal is relaxed with density functional theory in VASP, a plane-wave PAW code, using vdW-DF2, a nonlocal van der Waals functional, with spin. DFT starts from a learned potential's guess (PET-MAD or PET-OMat) where that lies near the starting structure, and from the starting structure too where the guess goes far. A few collinear magnetic orders are tried wherever a moment survives, and the relaxation keeps the starting symmetry unless such an order lowers it. All this is at 0 K, for perfectly ordered crystals, without zero-point energy, spin–orbit coupling or a Hubbard U. VASP gives the energies, forces and stresses, and our own optimiser moves the atoms and the cell, with the stress corrected for the finite cutoff.", "caveats": ["This functional's exchange is a GGA's, which makes a magnetic insulator's gap far too narrow, or closes it. In our test rev-vdW-DF2 gave NiCl₂ 1.0 eV, where HSE06 gave 4.2."]}, "notes": ["This functional's exchange is a GGA's, which makes a magnetic insulator's gap far too narrow, or closes it. In our test rev-vdW-DF2 gave NiCl₂ 1.0 eV, where HSE06 gave 4.2."], "values": {"volume_Å3_per_atom": 12.2, "density_g_per_cm3": 5.65, "formation_energy_eV_per_atom": -0.124, "band_gap_eV": 0.0, "magnetic_order": "ferromagnetic", "net_spin_moment_μB_per_formula_unit": 0.99, "largest_atomic_spin_moment_μB": 1.01}, "structure": {"cell": {"a": 4.604}, "sites": [["Mn", "4a", 0.1157, 0.1157, 0.1157], ["Si", "4a", 0.4059, 0.4059, 0.4059]], "relaxed_in": "vdW-DF2", "starting_structure": "a measured one from the Crystallography Open Database", "before_relaxation": {"space_group": "P2_13", "cell": {"a": 4.556}, "sites": [["Mn", "4a", 0.1119, 0.1119, 0.1119], ["Si", "4a", 0.4038, 0.4038, 0.4038]]}}, "measured": ["Measured at an unlisted temperature: a = 4.556 Å (Jørgensen and Rasmussen, Powder Diffraction, 1991; COD 9013972). The relaxed volume is 3.2% larger. In the measured cell, the relaxed fractional coordinates put every atom within 0.03 Å of its measured place."], "notes_on_the_results": {"notes": ["Relaxed MnSi: space group P2_13, 8 atoms in the primitive cell, 12.20 Å³ per atom, 5.65 g/cm³", "Neighbours: Mn has 7 Si (1 at 2.31, 3 at 2.41 and 3 at 2.59 Å) and 6 Mn at 2.82 Å. Si has 7 Mn (1 at 2.31, 3 at 2.41 and 3 at 2.59 Å). The shortest Si–Si distance is 2.85 Å.", "Formation energy: −0.124 eV per atom, from antiferromagnetic γ-Mn (space group I4/mmm, not its usual form) and Si (space group Fd-3m).", "Magnetism: ferromagnetic, with a net moment of 0.99 μB per formula unit (μ₀M = 0.471 T). The moments within atomic spheres, whose radii are about 0.4 of each atom's shortest bond and so grow with it, are Mn 1.01, Si −0.04 μB.", "This is the lowest state found from 14 collinear starts. On the structure relaxed from parallel spins, rougher runs with fewer k-points give the states these energies in meV per Mn, by the share of Mn–Mn pairs that are opposed: parallel, 0; 1/3 at 2.82 Å, 2/3 at 4.22 Å and 2/3 at 4.40 Å, +31; 1/3 at 2.82 Å, 1/3 at 4.22 Å and 2/3 at 4.40 Å, +34; half at 2.82 Å, half at 4.22 Å and half at 4.40 Å (0.8 μB on Mn), +36. With each relaxed and with the full k-points, the best other state lies 27 meV per Mn higher. The list leaves out further states, from +36 up.", "Band gap (vdW-DF2): none, so it is a metal. The density of states at the Fermi level, averaged over about 0.1 eV, is 0.56 per eV per atom. Its spin polarisation is 73%, in favour of the minority spin. It is on the verge of being a half-metal, and isn't counted as one: the majority spin has a gap of 0.28 eV, with the Fermi level within 0.05 eV of its lower edge."]}, "run_times": {"this_calculation": ["VASP, vdW-DF2 single point, 10 runs (8 atoms): from 41 s (54 k-points, spin-polarised, light settings) to 1.9 min (250 k-points, spin-polarised, light settings) on 16 vCPUs, summing to 11 min.", "VASP, vdW-DF2 single point, 11 runs (16 atoms, spin-polarised): from 90 s (128 k-points, light settings) to 6.4 min (5×5×5 k-mesh, light settings) on 32 vCPUs, summing to 43 min.", "The learned potential PET-OMat, finite-difference Hessian to precondition DFT's relaxation, 4 runs: from 10 s (8 atoms) to 14 s (16 atoms) on 4 vCPUs, summing to 48 s.", "VASP, vdW-DF2 relaxation, 2 runs (8 atoms, 250 k-points, spin-polarised): 2.7 min (3 steps) and 4.2 min (6 steps) on 16 vCPUs.", "VASP, vdW-DF2 relaxation, 2 runs (16 atoms, spin-polarised): 9.1 min (5×5×5 k-mesh, 4 steps) and 9.7 min (120 k-points, 3 steps) on 32 vCPUs.", "VASP, vdW-DF2 single point with band energies (8 atoms, 432 k-points, bands at 103 k-points, spin-polarised): 1.9 min on 16 vCPUs (Intel Xeon).", "Together these used 38 vCPU-hours."]}}